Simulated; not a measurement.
{"formula": "FeNi3", "space_group": "Pm-3m", "property": "the elastic constants, and the bulk, shear and Young's moduli", "method": {"name": "small strains, starting from the crystal as relaxed in PBE+D3", "program": "our DFT code", "run_in": "PBE+D3", "as_run": ["Our DFT code strained the relaxed crystal, in PBE+D3."], "in_general": "The cell is strained slightly along each independent direction, its atoms are relaxed, and the elastic constants are read from the stresses, in the ground state's own method and magnetic order. The moduli are Hill's means for a dense polycrystal at 0 K. They say how a perfect crystal gives at first, and nothing of when it yields or breaks. Our DFT code, VASP or ABINIT gives the forces and stresses, and our own scripts fit the constants to them. Outside our DFT code they also relax the atoms, and they correct VASP's stress for its cutoff."}, "notes": ["Our DFT code strained the relaxed crystal, in PBE+D3."], "structure": {"cell": {"a": 3.506}, "sites": [["Fe", "1a", 0, 0, 0], ["Ni", "3c", 0, 0.5, 0.5]], "relaxed_in": "PBE+D3", "starting_structure": "a measured one from the Crystallography Open Database"}, "values": {"bulk_modulus_in_GPa": 213, "shear_modulus_in_GPa": 107, "Young's_modulus_in_GPa": 274}, "notes_on_the_results": {"notes": ["Elastic constants in GPa (atoms relaxed under strains of about 2%): C₁₁ = 302, C₁₂ = 169, C₄₄ = 147.", "A polycrystal, by Hill's mean: bulk modulus 213 GPa, shear modulus 107 GPa, Young's modulus 274 GPa, Poisson's ratio 0.29."]}, "run_times": {"this_calculation": ["Our DFT code, PBE+D3 relaxation in a fixed cell for the elastic constants, 3 runs (4 atoms, 21×21×21 k-mesh, spin-polarised, 1 step): 7 to 45 s each on 16 vCPUs, summing to 75 s."]}}